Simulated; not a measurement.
{"formula": "Ca3Ga4Ge2", "space_group": "P-62m", "property": "relaxed structure and formation energy", "method": {"name": "r²SCAN", "program": "dft", "known_error": "On alloys and other crystals with few anions or none in our tests, it missed measured formation enthalpies by 0.05 eV per atom and volumes by 1.5% on average. Its competing phases and elements may have used any of our builds. Put on one zero, their energies agreed within 0.13 meV per atom in nine of ten, but about one magnetic run in fifty ended in another state."}, "notes": ["A learned potential took the relaxation's first steps, and DFT finished it. No distortion of lower symmetry was looked for, except any that an order of spins or orbitals brings, so the crystal may be unstable against one.", "The hull is built from a list of measured and predicted phases of these elements, in the same method. Most of those were relaxed by a learned potential and then loosely by DFT, which in a few left the potential's cell as it was.", "The states at the Fermi level are averaged over about 0.1 eV.", "A label such as Ga1 counts that element's sites, in the structure's order.", "The formation energy is relative to fcc Ca, α-Ga and diamond Ge."], "structure": {"cell": {"a": 7.123, "c": 4.348}, "sites": [["Ca", "3f", 0.4128, 0, 0], ["Ga", "1a", 0, 0, 0], ["Ga", "3g", 0.7509, 0, 0.5], ["Ge", "2d", "1/3", "2/3", 0.5]], "relaxed_in": "r²SCAN", "before_relaxation": {"source": "a calculated one from the Alexandria database", "space_group": "P-62m", "cell": {"a": 7.153, "c": 4.436}, "sites": [["Ca", "3f", 0.4149, 0, 0], ["Ga", "1a", 0, 0, 0], ["Ga", "3g", 0.7533, 0, 0.5], ["Ge", "2d", "1/3", "2/3", 0.5]]}}, "values": {"formation_energy_eV_per_atom": -0.537, "energy_above_hull_meV_per_atom": 76, "cohesive_energy_eV_per_atom": 3.36, "band_gap_eV": 0.0, "states_at_fermi_level_per_eV_per_atom": 0.36, "unenhanced_sommerfeld_coefficient_mJ_per_K2_per_mol_of_atoms": 0.84, "density_g_per_cm3": 4.73, "volume_Å3_per_atom": 21.22, "magnetic_order": "none", "dimensions_of_bonding": 3, "is_polar": false, "nearest_neighbours_Å": {"Ga–Ge": 2.72, "Ga–Ga": 2.81, "Ca–Ga": 2.94}, "neighbours": {"Ca": "7 Ga (1 at 2.94, 2 at 3.24 and 4 at 3.36 Å), 4 Ge at 3.06 Å and 4 Ca at 3.72 Å", "Ga1": "6 Ga at 2.81 Å and 3 Ca at 2.94 Å", "Ga2": "2 Ge at 2.72 Å, 4 Ga (2 at 2.81 and 2 at 3.07 Å) and 6 Ca (2 at 3.24 and 4 at 3.36 Å)", "Ge": "3 Ga at 2.72 Å and 6 Ca at 3.06 Å"}, "lowest_mixture_of_other_formulas": [{"formula": "CaGaGe", "space_group": "P6_3/mmc", "share_of_atoms": 0.667, "formation_energy_eV_per_atom": -0.619, "structure_is_from": "the Materials Project"}, {"formula": "CaGa2", "space_group": "P6_3/mmc", "share_of_atoms": 0.333, "formation_energy_eV_per_atom": -0.601, "structure_is_from": "the Materials Project"}], "energy_above_that_mixture_meV_per_atom": 76}, "notes_on_the_results": {"notes": ["Another structure of this formula, one from Alexandria in space group C2/m, lies 72 meV per atom below the crystal. That structure has a formation energy of −0.609 eV per atom and 22.5 Å³ per atom, and is listed with 9 atoms in its primitive cell. On its own mesh of k-points, that structure's gap is zero in r²SCAN.", "No moments survive from a start with parallel spins."]}, "run_times": {"relaxation_and_ground_state": ["The learned potential PET-MAD, first guess at the structure, which DFT may not use (9 atoms): 13 s on 4 vCPUs (AMD EPYC).", "r²SCAN single point, 4 runs (9 atoms): from 10 s (200 k-points, light settings) to 33 s (588 k-points) on 4 vCPUs, summing to 79 s.", "r²SCAN relaxation (9 atoms, 243 k-points, 4 steps): 12 s on 4 vCPUs (AMD EPYC).", "r²SCAN single point with band energies (9 atoms, 324 k-points, bands at 116 k-points): 11 s on 16 vCPUs (AMD EPYC).", "Together these used 9.9 vCPU-minutes."]}}